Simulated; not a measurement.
{"formula": "PrV2O6(IO3)", "space_group": "Pbcm", "property": "refractive index and optical absorption", "method": {"name": "r²SCAN by independent particles, moved to HSE06's gap, without excitons, local fields, phonons or spin–orbit coupling", "program": "our DFT code", "known_error": "We have no test with 4f electrons held in the core, and in our tests on 54 other crystals with direct gaps over 1.2 eV, it missed the refractive index measured below the gap by 3% on average."}, "notes": ["If p, d or f levels of I form a band edge, spin–orbit coupling mixes them, which can brighten a weak or forbidden transition, though not one that parity forbids. The 4f electrons of Pr are held in the core, so every transition from or to them is missing, and the real crystal can absorb light below these onsets.", "The onsets share the error of HSE06's gap. In our tests on 25 oxides of early transition metals to which it gave 2 to 4 eV, HSE06 missed the measured gap, mostly an edge of absorption, by 0.4 eV on average, and was usually too wide.", "Coordinates of k are in the reciprocal axes of the conventional cell.", "The remaining notes are on the crystal's structure and ground state.", "Pr is calculated as trivalent, with its 4f electrons held in the core, so their moment and levels are left out. Its PAW file is pslibrary's, regenerated with an added f projector that was set by agreement with VASP.", "Pr's filled 4f level can really lie above the anions' bands, and narrow the gap greatly.", "The gap in r²SCAN is usually too narrow, unless a real 4f level lies inside it.", "The ground state's values with spin–orbit coupling are our DFT code's without it, plus the changes that VASP finds in r²SCAN, since our DFT code can't add it with our PAW files that hold 4f electrons in the core."], "structure": {"cell": {"a": 7.063, "b": 14.537, "c": 7.247}, "sites": [["Pr", "4d", 0.149, 0.0481, 0.25], ["V", "4c", 0.4667, 0.25, 0], ["V", "4d", 0.181, 0.7716, 0.25], ["I", "4d", 0.2969, 0.4438, 0.25], ["O", "4c", 0.7402, 0.25, 0], ["O", "4d", 0.0114, 0.695, 0.25], ["O", "4d", 0.0843, 0.8746, 0.25], ["O", "4d", 0.4668, 0.7782, 0.25], ["O", "4d", 0.4763, 0.9982, 0.25], ["O", "8e", 0.1746, 0.51, 0.0712], ["O", "8e", 0.3337, 0.1587, 0.0435]], "relaxed_in": "r²SCAN", "starting_structure": "a measured one from the Crystallography Open Database"}, "values": {"refractive_index_at_long_wavelengths": 2.08, "electronic_permittivity": 4.32, "refractive_index_at_589_nm": 2.15, "refractive_index_at_589_nm_by_polarisation": {"along a": 2.15, "along b": 2.18, "along c": 2.11}, "birefringence_at_long_wavelengths": 0.074, "birefringence_at_589_nm": 0.076, "abbe_number": 22, "onset_of_direct_absorption_at_1_per_μm_eV": 4.01, "onset_above_band_gap_eV": 0.09, "onset_of_direct_absorption_at_10_per_μm_eV": 4.39, "direct_absorption_at_589_nm_per_μm": 0, "efficiency_of_an_ideal_solar_cell_0.5_μm_thick_by_direct_absorption_percent": 0.0}, "ground_state": {"method": "r²SCAN", "program": "our DFT code", "energy_above_hull_meV_per_atom": 0, "magnetic_order_without_4f_moments": "none"}, "notes_on_the_results": {"notes": ["Every transition is moved up by 1.13 eV, which makes the least direct gap 3.97 eV, as in HSE06. The band gap in HSE06 is 3.92 eV, and without phonons nothing is absorbed between the two.", "The transition across r²SCAN's least direct gap, at a point near k = (0, 0, 0.34), is weak: its Kane energy 2|p|²/m is 0.03 eV, as a mean over polarisations (0.06 along a, 0.00 along b and 0.01 along c). That is summed over the 2 transitions within about 0.03 eV of the lowest. The first transition at that point whose mean Kane energy is 1 eV or more lies 1.58 eV higher.", "The polarisations' onsets lie close together: their spread, from where one reaches 1 per μm to where all do, is 0.04 eV.", "Up to 11 eV, the mean ε₂, smoothed by 0.1 eV, has peaks of 6.1 at 7.2 eV and 5.2 at 8.3 eV."]}, "run_times": {"this_property": ["Our DFT code, HSE06 single point with band energies (52 atoms, 18 k-points, bands at 7 k-points): 11 min on 32 vCPUs (AMD EPYC).", "Our DFT code, r²SCAN single point with independent-particle optics (52 atoms, 24 k-points, 433 bands, k·p interpolation between the k-points): 94 s on 16 vCPUs (AMD EPYC).", "Our DFT code, r²SCAN single point with independent-particle optics (52 atoms, 24 k-points, 1 k-point for the optics, 142 empty bands): 64 s on 16 vCPUs (Intel Xeon).", "Together these used 6.6 vCPU-hours."]}}